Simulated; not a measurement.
{"formula": "Sr2Zn4Sn3Bi", "space_group": "P-4m2", "property": "Mössbauer parameters", "of": {"nucleus": "119Sn"}, "method": {"name": "r²SCAN", "program": "dft", "known_error": "In our tests its isomer shifts missed 27 measured ones by 0.12 mm/s on average, and its splittings were typically a quarter off, and too large for tin(II)."}, "notes": ["The parameters are for atoms at rest. Velocities are for the γ ray of 23.87 keV. The splitting has the sign of eQVzz, for the excited level's tabulated quadrupole moment Q of −132 mb (Stone, IAEA, INDC(NDS)-0833, 2021). A site's number counts its element's sites in the structure's order.", "The isomer shift is against CaSnO₃ or SnO₂, from the density at the nucleus by a straight line that is fitted to the measured shifts of 27 sites. How well it ranks similar crystals hasn't been tested.", "Spin–orbit coupling is left out, which can move the gradients at and beside Sn and Bi. In our tests it moved some heavy elements' by next to nothing, and Bi's in Bi₂Se₃ by over half.", "The remaining notes are on the crystal's structure and ground state.", "r²SCAN puts grey tin, the reference for Sn, about 0.1 eV per atom too far below white tin, the metal (against the real difference in Mehl et al., arXiv:2010.07168). So a metal's formation energy can be about 0.1 eV too high for each Sn atom, as our fit to measured intermetallics also finds, with a wide scatter. That changes its energy above the hull only where elemental Sn is a competing phase."], "structure": {"cell": {"a": 4.756, "c": 11.163}, "sites": [["Sr", "2g", 0, 0.5, 0.2364], ["Zn", "1a", 0, 0, 0], ["Zn", "1b", 0.5, 0.5, 0], ["Zn", "2g", 0, 0.5, 0.6392], ["Sn", "1c", 0.5, 0.5, 0.5], ["Sn", "2g", 0, 0.5, 0.872], ["Bi", "1d", 0, 0, 0.5]], "relaxed_in": "r²SCAN", "starting_structure": "a calculated one from the Alexandria database"}, "values": {"sites": {"Sn1": {"isomer_shift_mm_per_s": 2.39, "quadrupole_splitting_mm_per_s": 1.47, "Vzz_1e21_V_per_m2": -17.8, "asymmetry": 0, "Vzz_axis": "along c"}, "Sn2": {"isomer_shift_mm_per_s": 1.76, "quadrupole_splitting_mm_per_s": 0.05, "Vzz_1e21_V_per_m2": -0.55, "asymmetry": 0.38, "Vzz_axis": "along c (towards a neighbouring Zn)"}}, "mean_isomer_shift_mm_per_s": 1.97}, "ground_state": {"method": "r²SCAN", "program": "dft", "energy_above_hull_meV_per_atom": 56, "magnetic_order": "none"}, "notes_on_the_results": {"notes": ["At Sn2, a coarser mesh of k-points changes the quadrupole splitting by 0.01 mm/s.", "By Löwdin's projections, Sn1's valence shell holds 1.66 s and 3.17 p electrons, of which the p orbital along the axis of Vzz holds 1.27 electrons, and the two across it 0.95 each on average; Sn2's valence shell holds 1.52 s and 3.74 p electrons, of which the p orbital along the axis of Vzz holds 1.25 electrons, and the two across it 1.25 each on average. These counts move charge from anions to cations, so they compare only between sites with like neighbours, and to about 0.03 electron. In our tests such counts followed large changes of a gradient, but not always those of about 10%. In a few test crystals an s electron was worth about +3.6 mm/s of shift, and a p electron −0.4."]}, "run_times": {"this_property": ["r²SCAN single point with electric field gradients (10 atoms, 1,568 k-points): 33 s on 16 vCPUs (AMD EPYC).", "r²SCAN single point with electric field gradients (10 atoms, 726 k-points): 44 s on 4 vCPUs (AMD EPYC).", "r²SCAN single point (10 atoms, 384 k-points): 49 s on 4 vCPUs (AMD EPYC).", "Together these used 15 vCPU-minutes."]}}